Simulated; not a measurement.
{"formula": "Ba2CuAl", "space_group": "R3m", "property": "surface energy and work function", "of": {"face": "(0 0 0 1)", "terminations": ["Ba, with CuAl at 2.21 Å beneath it as cut", "Ba, with CuAl at 2.21 Å beneath it as cut"]}, "method": {"name": "r²SCAN+rVV10 on a slab", "program": "dft", "known_error": "In our r²SCAN tests on four faces of Fe and Ni, work functions were 0.25 to 1.0 eV too low, and Fe's mean surface energy matched measurement; other magnets' are untested."}, "notes": ["The slab was started in the crystal's magnetic order, and no other was tried at the face.", "The surface stress is rough: in our test on one face of a metal, it went from 0.8 to 1.9 N/m with the mesh and the thickness.", "Layers, chains or molecules can stay where they began, with forces under the limit, so the outer atoms' moves are unsure.", "The cut breaks no bond between nearest neighbours.", "The slab's two sides end in the same planes, but their atoms may lie differently, so its energy and stress are their means, and any pair of numbers has one for each.", "The slab is bare and stoichiometric. A learned potential (PET-OMat) chose its cut, and r²SCAN+rVV10 relaxed it from the crystal's own positions, with its middle held. A reconstruction may have been missed, and no other thickness was tried."], "caution": "The crystal's structure or ground state is in some doubt; see the notes after the results.", "structure": {"cell": {"a": 4.501, "c": 26.277}, "sites": [["Ba", "3a", 0, 0, 0], ["Ba", "3a", 0, 0, 0.1683], ["Cu", "3a", 0, 0, 0.4175], ["Al", "3a", 0, 0, 0.751]], "relaxed_in": "r²SCAN+rVV10", "starting_structure": "a calculated one from the Alexandria database", "slab": {"atoms": 8, "thickness_A": 17.5, "surface_cell": {"a": 4.5, "b": 4.5, "gamma": 120.0}}}, "values": {"mean_surface_energy_J_per_m2": 0.26, "cleavage_energy_meV_per_A2": 32.2, "work_function_eV": [2.58, 2.58], "mean_tensile_surface_stress_averaged_over_directions_N_per_m": -0.5, "outer_atoms_move_out_from_slab_middle_A": [{"Ba": -0.09}, {"Ba": -0.08}]}, "ground_state": {"method": "r²SCAN+rVV10", "program": "dft", "energy_above_hull_meV_per_atom": 77, "magnetic_order": "ferromagnetic", "kind_of_order_is_decided_in_this_method": false}, "notes_on_the_results": {"notes": ["The remaining notes are on the crystal's structure and ground state.", "The magnetic order is undecided, since no order with opposed spins was tried. DFT often gives a metal weak moments that the real one lacks, so this one's may not be real."]}, "run_times": {"this_property": ["The learned potential PET-OMat, first guess at the structure, which DFT may not use (4 atoms): 8 s on 4 vCPUs (AMD EPYC).", "The learned potential PET-OMat, screening and relaxations of candidate slabs (at most 96 atoms, 12 faces): 83 s on 16 vCPUs (AMD EPYC).", "r²SCAN+rVV10 relaxation in a fixed cell (8 atoms, 64 k-points, spin-polarised, cell with vacuum, 4 steps): 22 s on 16 vCPUs (Intel Xeon).", "r²SCAN+rVV10 single point, 2 runs (spin-polarised): 67 s (8 atoms, 144 k-points, cell with vacuum) and 77 s (4 atoms, 1,152 k-points) on 16 vCPUs (Intel Xeon).", "Together these used 67 vCPU-minutes."]}}